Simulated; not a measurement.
{"material": "amorphous Al₅₃Mg₄₇ oxynitride with 47% N", "family": "silicate glasses and oxynitrides", "design": {"base": "Al", "second": "Mg", "second_percent": 47, "third": null, "third_percent": 0, "fourth": null, "fourth_percent": 0, "nitrogen": 47}, "nominal_atomic_percent": {"Al": 26.18, "Mg": 23.22, "N": 23.78, "O": 26.82}, "method": "One cell of this glass, which learned potentials quenched from the melt and DFT then relaxed. One cell's values scatter about the glass's. Springs kept the hot anions from pairing. So fast a quench leaves more disorder than a real glass has, and the composition may really crystallise or unmix. VASP then calculated the cells in r²SCAN+rVV10 at one k-point, without spin. A cell counts as relaxed if no force is over 0.15 eV/Å. A learned potential proposes how the ions follow a strain or a field, and directions in which it slides are pinned. That can leave one cell's modulus a fifth too high. The moduli are Voigt's averages, an upper bound. Neighbours are counted within 1.32 times the cation's usual distance to its three nearest anions, and their means are over the cations. The mean bond length averages each kind of bond's median. The formation energy is from the elements' crystals and molecules, whose runs had their own cutoff and k-meshes, with no correction. The electrons' responses are plain r²SCAN's. The spectrum is of independent electrons on a finer mesh, with the empty bands raised by HSE06's shift. Tauc's line is fitted where α is 30,000 to 200,000 per cm, and no gap is given where it ends well below the cells' lowest transitions. The index is at 633 nm, from ε∞ in a finite field, with that spectrum's dispersion.", "check_against_measurements": {"summary": "Against measurements on dense films and bulk glasses of oxides and oxynitrides, this method's mean error, and its root-mean-square error in a change, were: density 1% low and 5% (45 cases); Young's modulus 18% low and 21% (29 cases); index 1% high and 3% (34 cases); dielectric constant κ 3% low and 37% (76 cases); Tauc gap 13% low and 23% (31 cases, and 1 with no value). Over amorphous materials of all sorts, they were 1% high and 2% for 50 bond lengths, and 1% high and 13% for 53 coordination numbers. No formation energy or thermal conductivity was compared.", "properties": {"density": {"bar": "met", "least_change_taken_as_resolved": "12%"}, "Young's modulus": {"bar": "missed, with an error in a change of 21% (23% among films), against a bar of 11% and 64% for predicting no change", "least_change_taken_as_resolved": "26%"}, "refractive index": {"bar": "missed, with an error in a change of 4.1% among films, against a bar of 3.5% and 19% for predicting no change", "least_change_taken_as_resolved": "7%"}, "dielectric constant κ": {"bar": "missed, with an error in a change of 37% (45% among films), against a bar of 15% and 90% for predicting no change", "least_change_taken_as_resolved": "57%"}, "Tauc gap": {"bar": "missed, with an error in a change of 23%, against a bar of 9% and 39% for predicting no change", "least_change_taken_as_resolved": "26%"}, "mean bond length": {"bar": "missed, with an error in a change of 2.7% among films, against a bar of 2% and 22% for predicting no change", "least_change_taken_as_resolved": "4%"}, "mean coordination number": {"bar": "missed, with an error in a change of 13% (15% among films), against a bar of 10% and 69% for predicting no change", "least_change_taken_as_resolved": "17%"}}}, "atoms_in_the_cell": {"Al": 27, "Mg": 22, "N": 23, "O": 28}, "density_g_per_cm3": 2.923, "youngs_modulus_gpa": 157.181, "mean_coordination": 4.286, "mean_bond_length_angstrom": 1.944, "formation_energy_ev_per_atom": -2.127, "static_dielectric_constant": 10.021, "refractive_index": 1.897, "tauc_gap_ev": 3.026, "bulk_modulus_gpa": 113.265, "shear_modulus_gpa": 61.945, "electronic_dielectric_constant": 3.468, "hse06_gap_between_levels_at_gamma_ev": 3.157, "failures": [], "structure_from_the_learned_potential": {"cubic_cell_side_angstrom": 10.507, "positions_angstrom": {"Al": [[4.302, 0.294, 3.916], [8.032, 6.619, 8.917], [7.978, 7.153, 6.015], [7.592, 1.529, 5.723], [2.449, 8.689, 6.739], [10.317, 7.55, 8.009], [5.188, 3.44, 5.323], [5.008, 5.496, 9.832], [4.221, 8.78, 9.492], [9.594, 1.869, 8.152], [6.374, 2.892, 0.126], [10.339, 1.439, 4.933], [1.725, 7.408, 2.536], [3.084, 5.29, 6.025], [2.142, 0.615, 8.638], [0.978, 3.85, 5.217], [9.082, 3.976, 9.695], [1.755, 9.859, 3.703], [6.894, 0.382, 2.79], [0.603, 2.058, 0.392], [10.286, 6.699, 0.357], [10.096, 9.707, 1.963], [9.788, 10.015, 9.4], [10.211, 8.884, 5.01], [1.353, 4.477, 2.288], [2.947, 1.29, 5.79], [6.732, 5.536, 3.754]], "Mg": [[5.82, 3.197, 2.578], [5.211, 0.845, 7.727], [7.337, 9.539, 8.075], [3.72, 5.306, 2.958], [1.188, 6.668, 5.464], [5.257, 0.546, 10.466], [3.776, 3.214, 8.122], [6.794, 9.317, 5.252], [9.092, 3.183, 2.965], [2.43, 6.375, 10.268], [3.67, 3.235, 0.301], [6.469, 3.787, 7.913], [8.322, 1.004, 0.532], [8.449, 4.375, 6.169], [1.149, 4.719, 8.628], [7.303, 5.378, 1.138], [5.048, 8.211, 1.912], [8.115, 8.095, 2.757], [4.059, 8.137, 4.603], [2.437, 10.405, 1.018], [5.529, 6.345, 6.848], [2.407, 2.347, 3.294]], "N": [[5.643, 9.615, 3.534], [1.972, 5.037, 4.19], [10.365, 0.314, 0.513], [7.095, 5.725, 5.456], [0.798, 6.673, 9.247], [1.485, 2.12, 5.144], [8.529, 8.336, 4.756], [8.812, 5.686, 10.335], [0.144, 3.041, 9.36], [3.376, 7.107, 6.193], [0.618, 8.343, 6.573], [5.418, 2.363, 9.181], [0.411, 2.926, 2.051], [4.37, 1.951, 4.632], [3.01, 9.892, 5.188], [4.465, 4.381, 6.674], [6.374, 5.78, 8.67], [0.003, 10.396, 3.907], [6.224, 1.492, 1.447], [8.918, 8.427, 8.936], [3.262, 1.404, 7.521], [5.49, 4.403, 0.763], [1.267, 6.069, 1.429]], "O": [[6.795, 3.038, 6.038], [7.782, 1.427, 3.968], [0.42, 0.424, 8.309], [8.443, 0.679, 9.019], [4.253, 7.122, 10.146], [1.485, 9.091, 1.995], [9.262, 1.405, 6.371], [8.13, 2.978, 0.286], [8.195, 10.001, 1.991], [9.695, 7.953, 1.559], [6.643, 8.082, 6.793], [4.135, 9.55, 0.594], [2.383, 1.454, 10.319], [3.251, 4.657, 9.456], [5.569, 9.78, 8.953], [9.033, 6.366, 7.292], [6.685, 0.284, 6.525], [6.603, 6.842, 2.449], [3.547, 7.306, 2.856], [3.008, 3.728, 2.025], [2.891, 0.518, 2.807], [1.051, 7.961, 4.065], [5.217, 4.54, 3.87], [9.754, 3.538, 4.861], [2.814, 9.321, 8.475], [1.398, 4.857, 6.681], [7.585, 4.325, 2.789], [8.482, 3.482, 8.029]]}}, "structure_relaxed_by_dft": {"cubic_cell_side_angstrom": 10.493, "positions_angstrom": {"Al": [[4.292, 0.287, 3.91], [8.024, 6.614, 8.908], [7.97, 7.138, 6.013], [7.587, 1.528, 5.704], [2.447, 8.681, 6.726], [10.3, 7.551, 8.0], [5.179, 3.442, 5.314], [5.001, 5.487, 9.826], [4.216, 8.764, 9.478], [9.587, 1.866, 8.131], [6.361, 2.895, 0.129], [10.333, 1.428, 4.923], [1.716, 7.392, 2.535], [3.086, 5.284, 6.004], [2.14, 0.609, 8.624], [0.976, 3.84, 5.221], [9.072, 3.972, 9.677], [1.757, 9.844, 3.694], [6.878, 0.382, 2.777], [0.603, 2.058, 0.396], [10.276, 6.689, 0.363], [10.082, 9.69, 1.96], [9.773, 10.006, 9.383], [10.198, 8.868, 4.998], [1.348, 4.462, 2.302], [2.956, 1.288, 5.781], [6.713, 5.535, 3.754]], "Mg": [[5.802, 3.191, 2.583], [5.224, 0.851, 7.717], [7.327, 9.528, 8.065], [3.723, 5.303, 2.912], [1.161, 6.647, 5.474], [5.252, 0.548, 10.442], [3.757, 3.211, 8.111], [6.79, 9.297, 5.241], [9.067, 3.168, 2.974], [2.433, 6.363, 10.261], [3.663, 3.217, 0.298], [6.45, 3.791, 7.893], [8.31, 1.002, 0.528], [8.438, 4.37, 6.16], [1.135, 4.726, 8.621], [7.293, 5.366, 1.138], [5.027, 8.204, 1.902], [8.102, 8.081, 2.741], [4.054, 8.12, 4.591], [2.433, 10.387, 1.012], [5.514, 6.348, 6.848], [2.432, 2.345, 3.299]], "N": [[5.638, 9.6, 3.524], [1.979, 5.018, 4.188], [10.352, 0.313, 0.513], [7.073, 5.713, 5.462], [0.797, 6.68, 9.243], [1.488, 2.111, 5.14], [8.521, 8.304, 4.738], [8.806, 5.678, 10.324], [0.147, 3.036, 9.343], [3.373, 7.099, 6.194], [0.615, 8.342, 6.563], [5.402, 2.367, 9.171], [0.404, 2.912, 2.066], [4.365, 1.956, 4.603], [3.011, 9.877, 5.174], [4.463, 4.374, 6.672], [6.369, 5.776, 8.668], [10.492, 10.382, 3.891], [6.213, 1.495, 1.444], [8.896, 8.423, 8.92], [3.271, 1.391, 7.511], [5.474, 4.4, 0.777], [1.266, 6.048, 1.431]], "O": [[6.781, 3.027, 6.024], [7.774, 1.43, 3.948], [0.418, 0.431, 8.299], [8.429, 0.686, 9.0], [4.251, 7.115, 10.143], [1.491, 9.071, 1.99], [9.253, 1.4, 6.354], [8.116, 2.977, 0.28], [8.175, 9.982, 1.98], [9.687, 7.935, 1.569], [6.643, 8.076, 6.789], [4.137, 9.54, 0.593], [2.386, 1.452, 10.302], [3.244, 4.653, 9.45], [5.562, 9.768, 8.937], [9.029, 6.359, 7.281], [6.683, 0.281, 6.505], [6.58, 6.837, 2.449], [3.539, 7.295, 2.853], [3.001, 3.714, 2.016], [2.889, 0.515, 2.795], [1.052, 7.943, 4.065], [5.198, 4.547, 3.867], [9.743, 3.532, 4.858], [2.811, 9.305, 8.469], [1.397, 4.849, 6.678], [7.573, 4.326, 2.796], [8.47, 3.481, 8.012]]}}, "run_times": ["melt and quench on the learned potential PET-MAD-S 1.6 (with VASP's single points, to correct its pressure), 6 runs (97 to 101 atoms): 6,075 to 8,421 s each on 4 vCPUs (AMD EPYC).", "r²SCAN+rVV10 relaxation in VASP, 6 runs (97 to 101 atoms): 258 to 775 s each on 16 vCPUs (AMD EPYC).", "r²SCAN response to a field in VASP, 4 runs (97 to 101 atoms): 527 to 867 s each on 16 vCPUs (AMD EPYC, Intel Xeon).", "r²SCAN+rVV10 force constants in VASP, 4 runs (97 to 101 atoms): 465 to 689 s each on 16 vCPUs (AMD EPYC, Intel Xeon).", "r²SCAN+rVV10 elastic constants in VASP, 6 runs (97 to 101 atoms): 676 to 956 s each on 16 vCPUs (AMD EPYC, Intel Xeon).", "HSE06 levels in VASP, 4 runs (97 to 101 atoms): 112 to 142 s each on 16 vCPUs (AMD EPYC, Intel Xeon).", "r²SCAN optical spectrum in VASP, 4 runs (97 to 101 atoms): 405 to 451 s each on 16 vCPUs (AMD EPYC)."]}